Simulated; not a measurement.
{"formula": "Sc4AgIn3", "space_group": "P4/mmm", "property": "Bader charges", "method": {"name": "r²SCAN, with Bader's analysis of the density", "program": "our DFT code", "known_error": "In our tests on over 100 crystals, our DFT code's and VASP's mean charges of an element differed by 0.01 e in the median, and by about 0.3 e at most, in perchlorates, where our DFT code's match a calculation with all the electrons."}, "notes": ["Sites are numbered by element in the order of the structure's list, and are given only where an element's atoms differ by 0.05 e or more.", "A Bader charge is not an oxidation state: in a salt it's usually smaller, and in an alloy it also counts how the atoms share the space.", "Our own script averages the atoms' charges, and gives any maximum of the density on a bond between two like atoms of a non-metal or metalloid to those atoms.", "Electrons between the atoms, as in an electride, count as an atom's unless the density has a maximum there.", "The remaining notes are on the crystal's structure and ground state.", "r²SCAN can give a metal moments that are too large, or that the real one lacks, and can choose the wrong order."], "caution": "The crystal's structure or ground state is in some doubt; see the notes after the results.", "structure": {"cell": {"a": 3.311, "c": 15.878}, "sites": [["Sc", "2g", 0, 0, 0.1119], ["Sc", "2g", 0, 0, 0.3696], ["Ag", "1c", 0.5, 0.5, 0], ["In", "1d", 0.5, 0.5, 0.5], ["In", "2h", 0.5, 0.5, 0.239]], "relaxed_in": "r²SCAN", "starting_structure": "a calculated one from the Alexandria database"}, "values": {"mean_charges_e": {"Sc": 1.35, "Ag": -1.46, "In": -1.31}, "charges_of_unlike_sites_e": {"Sc1": 1.41, "Sc2": 1.29}, "mean_basin_volumes_Å3": {"Sc": 13.3, "Ag": 26.8, "In": 31.3}}, "ground_state": {"method": "r²SCAN", "program": "our DFT code", "energy_above_hull_meV_per_atom": 19, "magnetic_order": "antiferromagnetic", "kind_of_order_is_decided_in_this_method": false}, "notes_on_the_results": {"notes": ["The remaining notes are on the crystal's structure and ground state.", "The magnetic order is undecided, since the lowest states are too close to rank with confidence."]}, "run_times": {"this_property": ["Our DFT code, r²SCAN single point with Bader charges (8 atoms, 484 k-points, spin-polarised): 78 s on 4 vCPUs (AMD EPYC)."]}}